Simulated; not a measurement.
{"title": "Selective deposition: the packing of a layer of NMe₃ [trimethylamine] on bare W(110)", "series": [{"series": "Selective deposition: a layer of NMe₃ [trimethylamine] on each surface", "what_changes": "the surface"}, {"series": "Selective deposition: a layer of each inhibitor on bare W(110)", "what_changes": "the inhibitor"}], "layer": "a layer of C₃H₈N from NMe₃, held by N–W and C–W bonds", "equation": "NMe₃ → C₃H₈N* + ½ H₂", "notation": "A star marks what is bound to the surface.", "method": {"slab": "The slab was cut from the bulk crystal, with 4 atomic layers. The lowest 2 are held at the bulk's places. Its pattern was then repeated in a wider cell. For this record DFT relaxed all but the 42 held atoms of the slab's 84 (W₈₄), in a periodic cell of 12.94 by 12.94 Å at 118° (1.48 nm²) that is 22.5 Å high.", "dft": "Plane-wave PAW DFT, with a cutoff of 510 eV (around which the plane waves fade out), a 2×2 mesh of k-points shifted from Γ by 0.5 and 0.5 of a step, Gaussian smearing of 0.2 eV and a dipole correction. Each gas is one molecule in a box, at the same cutoff. Structures were converged on r²SCAN+rVV10's own forces, nearly always to 0.04 eV/Å, and to 0.1 unless a doubt says otherwise, by our optimiser, in which a learned potential only chooses the next point. Each energy is then a single point with a search for lower electronic states, magnetic ones included. The values in optB88-vdW, rev-vdW-DF2 and RPBE are such single points on r²SCAN+rVV10's structures, and not those methods' own minima or saddles. RPBE has no dispersion term, so can put a state that dispersion binds, as it does a large adsorbed molecule, far too high.", "form": "Its form is the product of a first reaction on the clean face: scission of one of its C–H bonds. Our rule on r²SCAN+rVV10's rates picked it as the likeliest to last, of the forms that were calculated. The hydrogen that it leaves on the face is taken to go as H₂, with no barrier calculated. The fragment may well go on to lose more, which this layer leaves out.", "search": "Molecules were added one at a time, from 597 starts in all, which the potential PET-MAD (PET-MAD-S 1.6, learned from r²SCAN without spin), with D3(BJ) added, relaxed and ranked. The molecules could change their sites, and evenly spaced starts were tried too. The best were also annealed from 450 K with a second learned potential. At each listed coverage DFT took a few steps from the best few of each search, and relaxed the lowest. A lower packing may exist.", "lower_forms": "In r²SCAN+rVV10, the search for a precursor's reactions on this layer found the layer with a hole 0.15 eV lower. DFT relaxed each such form, in which molecules or protons have moved. The energies below are the lowest forms', but the structures, their other properties and the run times are the first search's. RPBE wasn't run on all those forms, so some energies lack it."}, "known_errors": ["This method's transition states missed our check against measurements: r²SCAN+rVV10 put 18 of 19, mostly of small molecules on silicon and metals, lower against the gas than experiments do, and was off by 0.38 eV on average (76% of their mean size, or 3.7 decades in a rate at 250 °C), and rev-vdW-DF2 by 0.30 eV (59%). A second check judged r²SCAN+rVV10's mean errors by pass marks that we fixed beforehand. Its measurements are mostly of small molecules, and its desorptions mostly of weakly bound ones, near 200 K. The 55 free-energy barriers to desorption from metals were 22% off, mostly too high, which passes, but is no better than guessing one value for all (rev-vdW-DF2 was 30% off, mostly too low, and misses). Without Au and Ag r²SCAN+rVV10's error is 32%, which would miss. The 31 on bare oxides and graphite were 18% off, which passes (rev-vdW-DF2 was 29% off, and misses). The 20 prefactors of desorption were 1.5 decades off, mostly too high, which only just passes, but is no better than guessing one value for all. The 16 free-energy barriers to a first reaction on metals were 26% off, mostly too low, which misses (rev-vdW-DF2 was 26% off, mostly too low, and misses). The 14 free-energy barriers to a layer's decomposition on metals were 51% off, mostly too high, which misses, and is no better than guessing one value for all (rev-vdW-DF2 was 50% off, and misses). The worst was four times too high, in a perfect layer that left its fragments no free site, and 3 more layers gave no value. The 10 chances that a precursor reacts at a collision were 4.2 decades off, too high in 8, which misses, and is no better than guessing one value for all (rev-vdW-DF2 was 4.0 decades off, too high in 8, and misses). About half of those references are our estimates from the dose that saturates a face, whereas the calculation is for its best site. The 12 chances that H₂ or CH₄ reacts at a collision with a metal were 1.6 decades off, too high in 12, which passes (rev-vdW-DF2 was 1.0 decades off, too high in 10, and passes). The 43 full layers' densities were 27% off, which misses. On metals the outcome was right for 42 of 43 molecules that react on heating, and 18 of 27 that leave whole, which misses. Another 5 of its slowest cases hadn't ended. No rate was checked for a precursor of Mo, Ru or Hf, on a native oxide, or for any precursor on a layer.", "Of 30 random early layers that were searched again, twice as hard and from another seed, 28 (nine on conductors) were compared in r²SCAN+rVV10, as the other two had since been given another form. The full layer's count changed in 10 (36%), by one molecule in seven and by two in three, so its density is rough. At the same coverage the mean energy of adding moved by 0.05 eV on average (4% of its mean size), either way. The first molecule's moved by over 0.1 eV in five, and by 0.69 eV (32%) at most.", "Every molecule takes one form, that of the first on the clean face, and counts only if it lies about as close to the face as that. Later reactions, such as further bonds to the face or cross-links, are left out, as are the barriers to adding each molecule. The cell holds a whole number of molecules, so the density comes in steps of 0.67 per nm². A real layer has disorder and gaps that so small a cell can't show.", "Energies are electronic ones, extrapolated to no smearing, with no zero-point, thermal or entropy terms and no spin–orbit coupling. They hold for this slab and coverage, and the slab's size wasn't varied for this case.", "These are calculated steps on ideal slabs, and no forecast of whether or where a film grows, even where the methods agree. A rule that we built on such steps called 22 of 50 published cases of selective deposition rightly (44%), where always saying “no selectivity” gets 25."], "doubts": ["Some of these results are doubtful; see the notes after them."], "coverages": {"about": "An energy of adding is the equation's, for each molecule that was added since the row before, and is negative where that is favourable. Heights are those of each molecule's top atom above the clean face's four highest heavy atoms. The hidden share and the widest opening (a circle's diameter) are of the molecules' van der Waals spheres, seen from straight above. The spacing is the mean distance to the nearest molecule's foot. Charges are Bader's, for each molecule's largest fragment. All but the energies are r²SCAN+rVV10's.", "in_order": [{"molecules": 0, "per_nm2": 0.0, "dipole_e_Å": 0.07, "work_function_eV": 4.96}, {"molecules": 1, "per_nm2": 0.7, "energy_of_adding_eV": {"r²SCAN+rVV10": -1.5, "rev-vdW-DF2": -1.31, "optB88-vdW": -1.27, "RPBE": -0.13}, "bonds_to_the_face": {"N–W": {"for_each_molecule": 1.0, "mean_Å": 2.23}, "C–W": {"for_each_molecule": 3.0, "mean_Å": 2.45}}, "heights_Å": [4.1], "spacing_Å": 12.9, "hidden_share": 0.19, "widest_opening_Å": 8.5, "charge_e": -0.48, "dipole_e_Å": 0.75, "work_function_eV": 4.12}, {"molecules": 2, "per_nm2": 1.3, "bonds_to_the_face": {"N–W": {"for_each_molecule": 1.0, "mean_Å": 2.24}, "C–W": {"for_each_molecule": 3.0, "mean_Å": 2.45}}, "heights_Å": [4.1, 4.1], "spacing_Å": 5.8, "hidden_share": 0.37, "widest_opening_Å": 7.1, "charge_e": -0.52, "dipole_e_Å": 1.29, "work_function_eV": 3.47}, {"molecules": 3, "per_nm2": 2.0, "bonds_to_the_face": {"N–W": {"for_each_molecule": 1.0, "mean_Å": 2.25}, "C–W": {"for_each_molecule": 3.0, "mean_Å": 2.44}}, "heights_Å": [4.1, 4.1, 4.1], "spacing_Å": 6.2, "hidden_share": 0.56, "widest_opening_Å": 6.6, "charge_e": -0.55, "dipole_e_Å": 1.71, "work_function_eV": 2.95}, {"molecules": 4, "per_nm2": 2.7, "bonds_to_the_face": {"N–W": {"for_each_molecule": 1.0, "mean_Å": 2.27}, "C–W": {"for_each_molecule": 2.8, "mean_Å": 2.43}}, "heights_Å": [4.1, 4.1, 4.1, 4.1], "spacing_Å": 5.7, "hidden_share": 0.75, "widest_opening_Å": 1.9, "charge_e": -0.59, "dipole_e_Å": 2.04, "work_function_eV": 2.55}, {"molecules": 5, "per_nm2": 3.4, "is": "the full layer", "bonds_to_the_face": {"N–W": {"for_each_molecule": 1.0, "mean_Å": 2.33}, "C–W": {"for_each_molecule": 3.0, "mean_Å": 2.41}}, "heights_Å": [4.1, 4.1, 4.1, 4.1, 4.2], "spacing_Å": 4.8, "hidden_share": 0.84, "widest_opening_Å": 1.6, "charge_e": -0.6, "dipole_e_Å": 2.28, "work_function_eV": 2.27}, {"molecules": 6, "per_nm2": 4.0, "is": "one more than the full layer", "bonds_to_the_face": {"N–W": {"for_each_molecule": 1.0, "mean_Å": 2.38}, "C–W": {"for_each_molecule": 3.0, "mean_Å": 2.37}}, "heights_Å": [4.2, 4.2, 4.2, 4.2, 4.2, 4.2], "spacing_Å": 4.5, "hidden_share": 0.92, "widest_opening_Å": 1.7, "charge_e": -0.62, "dipole_e_Å": 2.5, "work_function_eV": 2.01}]}, "full_layer": {"criterion": "By our own criterion the layer is full once further molecules would each gain over 1.2 eV less than the first, on average. That is, roughly and within bounds of our own, how much more weakly a molecule could bind and still be taken up and stay at 200 °C.", "molecules": 5, "per_nm2": 3.4, "count_by_each_method_among_the_listed_coverages": {"r²SCAN+rVV10": 5, "rev-vdW-DF2": 5, "optB88-vdW": 5, "RPBE": 4}}, "values": [{"quantity": "the energy of adding the first molecule", "eV": {"r²SCAN+rVV10": -1.5, "rev-vdW-DF2": -1.31, "optB88-vdW": -1.27, "RPBE": -0.13}, "agreement": "The slab's 3 methods with dispersion agree on the sign, and span 0.23 eV, or 15% of r²SCAN+rVV10's value. RPBE, without dispersion, has the same sign as r²SCAN+rVV10."}, {"quantity": "the mean energy of adding a molecule, up to the full layer", "eV": {"r²SCAN+rVV10": -1.11, "rev-vdW-DF2": -0.92, "optB88-vdW": -0.88, "RPBE": 0.39}, "agreement": "The slab's 3 methods with dispersion agree on the sign, and span 0.23 eV, or 21% of r²SCAN+rVV10's value. RPBE, without dispersion, has the opposite sign to r²SCAN+rVV10."}], "notes": ["On a 3×3 mesh of k-points, r²SCAN+rVV10 moves the first molecule's energy by -0.07 eV (5%).", "On a 3×3 mesh of k-points, r²SCAN+rVV10 moves the full layer's mean energy by -0.03 eV (2%).", "optB88-vdW's values are less sure, since the program warned of the cell with 3 molecules, the cell with 4 molecules, the cell with 5 molecules, the cell with 6 molecules and the layer with a hole (density in vacuum).", "rev-vdW-DF2's values are less sure, since the program warned of the cell with 3 molecules, the cell with 4 molecules, the cell with 5 molecules, the cell with 6 molecules and the layer with a hole (density in vacuum).", "RPBE's values are less sure, since the program warned of the cell with 3 molecules, the cell with 4 molecules, the cell with 5 molecules, the cell with 6 molecules and the layer with a hole (density in vacuum)."], "structure": {"about": "The full layer as r²SCAN+rVV10 relaxed it, in Å, without the hydrogens on carbon. The vacuum lies along +z.", "cell_in_the_plane": [[12.94, 0.0], [-5.99, 11.47]], "molecules": ["C 4.07 2.66 15.95; N 4.95 1.87 15.09; C 6.06 1.34 15.88; C 4.22 0.80 14.36", "C 6.33 6.47 15.96; N 7.21 5.68 15.10; C 8.30 5.14 15.92; C 6.49 4.62 14.36", "C 1.14 8.61 15.76; N 2.31 8.88 14.92; C 3.22 9.75 15.68; C 2.97 7.59 14.48", "C -4.46 10.35 15.88; N -3.51 9.58 15.08; C -2.41 9.12 15.93; C -4.16 8.47 14.35", "C 13.51 3.39 15.78; N 12.34 3.15 14.93; C 11.41 2.29 15.67; C 11.72 4.45 14.49"], "atoms_of_the_face_that_they_are_bonded_to": "W 2.13 6.53 12.67; W -0.79 10.89 12.63; W 5.00 2.12 12.74; W 4.83 4.87 12.63; W 4.62 7.69 12.65; W 1.93 9.31 12.72; W 7.54 3.24 12.64; W 7.32 5.96 12.74; W 10.06 4.36 12.65; W -3.12 7.09 12.63; W 7.10 8.71 12.64; W -0.20 2.72 12.73; W -0.39 5.48 12.66; W -3.32 9.80 12.74; W 2.49 1.07 12.64"}, "notes_on_the_results": {"doubts": ["The program warned of the cell with 5 molecules (density in vacuum).", "The program warned of the cell with 6 molecules (density in vacuum)."]}, "run_times": ["search for a layer's packing with the learned potential PET-MAD and D3(BJ), 7 runs (96 to 168 atoms): 148 to 486 s each on 32 vCPUs (AMD EPYC, Intel Xeon).", "r²SCAN+rVV10 relaxation, with the learned potential PET-MAD choosing the steps, 3 runs (84 to 132 atoms): 98 to 343 s each on 16 vCPUs (AMD EPYC, Intel Xeon).", "r²SCAN+rVV10 single point, with a search for lower electronic states, 13 runs (84 to 168 atoms): 642 to 2,087 s each on 16 vCPUs (AMD EPYC, Intel Xeon).", "anneals by molecular dynamics, and relaxations with a learned potential, and not DFT, 7 runs (96 to 168 atoms): 113 to 191 s each on one shared H100.", "r²SCAN+rVV10 start of a relaxation, with the learned potential PET-MAD choosing the steps, 35 runs (96 to 168 atoms): 84 to 445 s each on 16 vCPUs (AMD EPYC, Intel Xeon).", "r²SCAN+rVV10 relaxation of a molecule in the DFT code, with the learned potential PET-MAD choosing the steps, 2 runs (2 to 13 atoms): 13 to 52 s each on 8 vCPUs (AMD EPYC, Intel Xeon).", "r²SCAN+rVV10 single point of a molecule in the DFT code, with a search for lower electronic states, 2 runs (2 to 13 atoms): 14 to 59 s each on 8 vCPUs (AMD EPYC, Intel Xeon).", "search for a layer's weakest molecule with the learned potential PET-MAD and D3(BJ) (144 atoms): 48 s on 16 vCPUs (AMD EPYC).", "rev-vdW-DF2 single point, with a search for lower electronic states, 8 runs (84 to 156 atoms): 288 to 671 s each on 16 vCPUs (AMD EPYC, Intel Xeon).", "optB88-vdW single point, with a search for lower electronic states, 8 runs (84 to 156 atoms): 294 to 919 s each on 16 vCPUs (AMD EPYC, Intel Xeon).", "RPBE single point, with a search for lower electronic states, 8 runs (84 to 156 atoms): 289 to 825 s each on 16 vCPUs (AMD EPYC, Intel Xeon).", "rev-vdW-DF2 single point of a molecule in the DFT code, with a search for lower electronic states, 2 runs (2 to 13 atoms): 14 s each on 8 vCPUs (AMD EPYC).", "optB88-vdW single point of a molecule in the DFT code, with a search for lower electronic states, 2 runs (2 to 13 atoms): 14 s each on 8 vCPUs (AMD EPYC).", "RPBE single point of a molecule in the DFT code, with a search for lower electronic states, 2 runs (2 to 13 atoms): 7 to 8 s each on 8 vCPUs (AMD EPYC)."]}